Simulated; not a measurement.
{"formula": "TlPt3O4", "space_group": "Fm-3m", "property": "refractive index and optical absorption", "method": {"name": "r²SCAN with spin–orbit coupling, by independent particles, with the shift that would give HSE06's gap without the coupling, and without excitons, local fields or phonons", "program": "dft", "known_error": "In our tests it missed 15 measured gaps of compounds of Tl, Pb or Bi by 0.4 eV on average, mostly too low, and eight refractive indices were 4% too high."}, "notes": ["Each transition is smeared by 0.1 eV, which limits how well an onset is placed.", "The onsets share the error of HSE06's gap. We have no test on such crystals, and in our tests on nine compounds of Pd, Pt or Ir without moments, none an oxide, fluoride or chloride, HSE06 missed the measured gap by 0.3 eV on average, either way.", "The remaining notes are on the crystal's structure and ground state.", "In our tests on compounds of Rh, Ir, Pd, Pt or Au with oxygen or a halogen, the gap in r²SCAN was typically 30 to 50% narrower than HSE06's, which may itself be too wide.", "With spin–orbit coupling a gap in r²SCAN is usually too narrow, so it needn't be nearer the real one than the gap without."], "caution": "Some of these results are doubtful; see the notes after them.", "structure": {"cell": {"a": 9.686}, "sites": [["Tl", "4a", 0, 0, 0], ["Tl", "4b", 0.5, 0.5, 0.5], ["Pt", "24d", 0, 0.25, 0.25], ["O", "32f", 0.1426, 0.1426, 0.1426]], "relaxed_in": "r²SCAN", "starting_structure": "a calculated one from the Materials Project"}, "values": {"refractive_index_at_long_wavelengths": 3.14, "electronic_permittivity": 9.89, "refractive_index_at_589_nm": 3.79, "abbe_number": null, "onset_of_direct_absorption_at_1_per_μm_eV": 1.73, "onset_above_band_gap_eV": 0.2, "onset_of_direct_absorption_at_10_per_μm_eV": 2.41, "direct_absorption_at_589_nm_per_μm": 2.7, "efficiency_of_an_ideal_solar_cell_0.5_μm_thick_by_direct_absorption_percent": 24.9}, "ground_state": {"method": "r²SCAN", "program": "dft", "energy_above_hull_meV_per_atom": 0, "magnetic_order": "none"}, "notes_on_the_results": {"notes": ["Every transition is moved up by 0.58 eV, which without the coupling would make the least direct gap 2.39 eV, as in HSE06. The coupling narrows r²SCAN's least direct gap by 0.86 eV, to 0.95 eV, which the shift makes 1.53 eV. The band gap is taken as 1.53 eV too, since the change in r²SCAN's would leave the one in HSE06 at 1.64 eV, above that direct gap.", "The absorption at 589 nm is rough: near that height above the edge, a sum on this k-mesh without the coupling is up to 60% off the converged absorption. The absorption that is given below without the coupling is the converged one.", "Up to 9 eV, the mean ε₂, smoothed by 0.1 eV, has peaks of 17 at 2.9 eV and 12 at 4.2 eV.", "Light of 589 nm lies above the direct gap, so the index there is the real part of a complex one, which we haven't tested and which can change fast with the wavelength. The index rises by 0.7605 from 656 to 486 nm, for an Abbe number of 3.7, which doesn't count, since the crystal absorbs at or near those wavelengths.", "Sunlight (AM1.5G) offers 28.1 mA/cm² above the band gap of 1.53 eV, of which a film 500 nm thick on a mirror, with no reflection at its front, absorbs 22.1. With only the radiative loss of a perfect absorber with that gap, a film's efficiency would be 24.9%.", "Without the coupling, by the same functional and shift, absorption would reach 1 per μm at 2.39 eV, which is at its band gap of 2.39 eV; the index at 589 nm would be 3.59; a film's efficiency would be 14.4%.", "HSE06's own gap with the coupling is 1.40 eV, where this spectrum takes 1.53."]}, "run_times": {"this_property": ["r²SCAN single point, 2 runs (16 atoms): 4 s (4×4×4 k-mesh) and 7 s (6×6×6 k-mesh) on 4 vCPUs (AMD EPYC).", "HSE06 single point with band energies (16 atoms, 4×4×4 k-mesh, bands at 2 k-points): 14 s on 16 vCPUs (AMD EPYC).", "r²SCAN+SOC single point with band energies (16 atoms, 4×4×4 k-mesh, with a search for the band edges over many further k-points): 9 s on 16 vCPUs (Intel Xeon).", "r²SCAN+SOC single point with independent-particle optics (16 atoms, 5×5×5 k-mesh, 25×25×25 k-mesh for the optics, 340 bands): 26 min on 16 vCPUs (Intel Xeon).", "r²SCAN single point with independent-particle optics (16 atoms, 5×5×5 k-mesh, 25×25×25 k-mesh for the optics, 170 bands): 1.7 min on 16 vCPUs (Intel Xeon).", "r²SCAN single point with independent-particle optics (16 atoms, 4×4×4 k-mesh, 170 bands, k·p interpolation between the k-points): 34 s on 4 vCPUs (AMD EPYC).", "Together these used 7.5 vCPU-hours."]}}